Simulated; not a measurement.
{"formula": "C9H13N3O5", "space_group": "P2_1", "property": "relaxed structure and formation energy", "method": {"name": "r²SCAN+rVV10", "program": "dft", "known_error": "On molecular and organic crystals with hydrogen in our tests, none with a Hubbard U, it put 14 formation energies 0.1 eV per atom below their measured enthalpies, and made volumes 5% too small, on average. Its competing phases and elements may have used any of our builds. Put on one zero, their energies agreed within 0.13 meV per atom in nine of ten, but about one magnetic run in fifty ended in another state."}, "notes": ["The hull is built from a list of measured and predicted phases of these elements, in the same method. Most of those were relaxed by a learned potential and then loosely by DFT, which in a few left the potential's cell as it was.", "The formation energy leaves out zero-point energy, which matters with so much hydrogen.", "The cohesive energy is relative to free atoms, and not to free molecules.", "An organic compound can lie far above the hull and still keep, since its bonds change only over high barriers.", "The groups are judged by their atoms' distances, and leave out bonds to metals.", "A label such as C1 counts that element's sites, in the structure's order.", "The formation energy is relative to graphite, H₂ molecules, O₂ molecules and N₂ molecules.", "Our list of phases has no other structure of this formula, so none was compared.", "In a crystal of molecules, the gap in r²SCAN+rVV10 was typically 35 to 45% narrower than by G₀W₀ in our tests."], "structure": {"cell": {"a": 6.385, "b": 8.266, "c": 9.231, "beta": 94.33}, "sites": [["C", "2a", 0.0357, 0, 0.2169], ["C", "2a", 0.0422, 0.9579, 0.3607], ["C", "2a", 0.1128, 0.3946, 0.5409], ["C", "2a", 0.1449, 0.9245, 0.65], ["C", "2a", 0.2309, 0.8631, 0.7975], ["C", "2a", 0.2913, 0.6514, 0.2051], ["C", "2a", 0.329, 0.9439, 0.5546], ["C", "2a", 0.4018, 0.9811, 0.8599], ["C", "2a", 0.4376, 0.5143, 0.2508], ["H", "2a", -0.0005, 0.9505, 0.9052], ["H", "2a", 0.0939, 0.4936, 0.8645], ["H", "2a", 0.0768, 0.0455, 0.6632], ["H", "2a", 0.1237, 0.7036, 0.0221], ["H", "2a", 0.2121, 0.4944, 0.5071], ["H", "2a", 0.215, 0.3042, 0.5961], ["H", "2a", 0.1893, 0.6756, 0.2931], ["H", "2a", 0.2818, 0.1169, 1.0038], ["H", "2a", 0.3004, 0.7431, 0.7846], ["H", "2a", 0.348, 0.4026, 0.2667], ["H", "2a", 0.3845, 0.7593, 0.1877], ["H", "2a", 0.4143, 0.8287, 0.5462], ["H", "2a", 0.4852, 0.9231, 0.9545], ["O", "2a", -0.0085, 0.8189, 0.5835], ["O", "2a", 0.0709, 0.8456, 0.8938], ["O", "2a", 0.1729, 0.6059, 0.076], ["O", "2a", 0.309, 0.1279, 0.9006], ["O", "2a", 0.4638, 0.0655, 0.611], ["N", "2a", 0.2284, 0.0551, 0.1885], ["N", "2a", 0.242, 0.9904, 0.4112], ["N", "2a", 0.3565, 0.0472, 0.3056]], "relaxed_in": "r²SCAN+rVV10", "before_relaxation": {"source": "a measured one from the Crystallography Open Database", "space_group": "P2_1", "cell": {"a": 6.545, "b": 8.428, "c": 9.345, "beta": 94.64}, "sites": [["C", "2a", 0.0507, 0, 0.2222], ["C", "2a", 0.0546, 0.9598, 0.3625], ["C", "2a", 0.0957, 0.3954, 0.5408], ["C", "2a", 0.1558, 0.924, 0.65], ["C", "2a", 0.2411, 0.8621, 0.7945], ["C", "2a", 0.292, 0.6446, 0.2044], ["C", "2a", 0.3355, 0.944, 0.5559], ["C", "2a", 0.4064, 0.9767, 0.859], ["C", "2a", 0.4356, 0.5109, 0.2499], ["H", "2a", 0.004, 0.9504, 0.899], ["H", "2a", 0.0626, 0.4918, 0.8442], ["H", "2a", 0.0933, 0.028, 0.6634], ["H", "2a", 0.126, 0.6624, 0.032], ["H", "2a", 0.1812, 0.4811, 0.5103], ["H", "2a", 0.1838, 0.3189, 0.593], ["H", "2a", 0.2038, 0.668, 0.2803], ["H", "2a", 0.294, 0.1014, 0.997], ["H", "2a", 0.3052, 0.7588, 0.7802], ["H", "2a", 0.3556, 0.4147, 0.264], ["H", "2a", 0.3699, 0.7393, 0.186], ["H", "2a", 0.4097, 0.8435, 0.5502], ["H", "2a", 0.4764, 0.928, 0.9447], ["O", "2a", 0.0057, 0.8211, 0.5823], ["O", "2a", 0.0834, 0.8416, 0.891], ["O", "2a", 0.1718, 0.599, 0.0783], ["O", "2a", 0.3143, 0.12, 0.8988], ["O", "2a", 0.468, 0.0623, 0.6134], ["N", "2a", 0.2385, 0.0541, 0.1935], ["N", "2a", 0.2508, 0.9911, 0.4145], ["N", "2a", 0.3642, 0.0461, 0.31]]}}, "values": {"formation_energy_eV_per_atom": -0.322, "energy_above_hull_meV_per_atom": 297, "cohesive_energy_eV_per_atom": 4.6, "band_gap_eV": 4.48, "gap_is_direct": true, "least_direct_gap_eV": 4.48, "density_g_per_cm3": 1.66, "volume_Å3_per_atom": 8.1, "magnetic_order": "none", "covalent_groups_of_non_metals_per_formula_unit": {"C9H13N3O5": 1}, "dimensions_of_bonding": 0, "is_polar": true, "nearest_neighbours_Å": {"H–O": 0.99, "C–H": 1.08, "N–N": 1.31, "C–N": 1.35, "C–O": 1.4}, "neighbours": {"C1": "1 H at 1.08 Å, 1 N at 1.36 Å and 1 C at 1.37 Å (N–C–C 108°)", "C2": "1 N at 1.35 Å and 2 C at 1.37 and 1.49 Å", "C3 and C6": "2 H at 1.09 to 1.10 Å (108 to 109° apart), 1 O at 1.41 to 1.43 Å and 1 C at 1.49 to 1.51 Å (O–C–C 108 to 111°)", "C4, C5, C8 and C9": "1 H at 1.10 Å, 1 O at 1.41 to 1.44 Å and 2 C at 1.51 to 1.54 Å", "C7": "1 H at 1.10 Å, 1 O at 1.40 Å, 1 N at 1.45 Å and 1 C at 1.53 Å", "H1 and H4": "1 O at 0.99 Å, facing 1 O at 1.68 to 1.71 Å (O–H···O 165 to 167°)", "H2, H3, H5, H6, H7, H9, H10, H11, H12 and H13": "1 C at 1.08 to 1.10 Å", "H8": "1 O at 0.99 Å, facing 1 N at 1.84 Å (O–H···N 169°)", "O1 and O5": "2 C at 1.40 to 1.44 Å (109 to 110° apart)", "O2, O3 and O4": "1 H at 0.99 Å and 1 C at 1.41 Å", "N1": "1 N at 1.31 Å and 1 C at 1.36 Å (N–N–C 110°)", "N2": "1 N at 1.35 Å and 2 C at 1.35 and 1.45 Å", "N3": "2 N at 1.31 and 1.35 Å (106° apart)"}, "lowest_mixture_of_other_formulas": [{"formula": "(NH4)2CO3·H2O", "space_group": "Pnma", "share_of_atoms": 0.567, "formation_energy_eV_per_atom": -0.855, "structure_is_from": "OQMD"}, {"formula": "C", "share_of_atoms": 0.25}, {"formula": "NH4CH2O2N", "space_group": "Ibam", "share_of_atoms": 0.183, "formation_energy_eV_per_atom": -0.731, "structure_is_from": "the Materials Project"}], "energy_above_that_mixture_meV_per_atom": 297}, "measured": ["Measured at 298 K: a = 6.545 Å, b = 8.428 Å, c = 9.345 Å and β = 94.64° (Journal of Organic Chemistry, 2011; COD 4026464). The relaxed volume is 5.5% smaller. In the measured cell, the relaxed fractional coordinates put every atom but H within 0.12 Å of its measured place, and every H within 0.35 Å. A measured place of H is often rough, above all where it was found with X-rays, which hardly see H and put it too near the atom that it is bonded to."], "notes_on_the_results": {"notes": ["DFT reaches this structure both by itself and after a learned potential has taken the relaxation's first steps. No distortion of lower symmetry was looked for, except any that an order of spins or orbitals brings, so the crystal may be unstable against one.", "Its volume ends 5% smaller than in the measured structure from which it began. The calculation leaves out thermal and zero-point expansion.", "The strongest bonds, judged by their lengths, form separate C₉H₁₃O₅N₃ groups, and the shortest contact between those is H–O at 1.68 Å. Between atoms other than H it is O–O at 2.65 Å.", "No moments survive from a start with parallel spins.", "The band gap is direct, at Γ."]}, "run_times": {"relaxation_and_ground_state": ["The learned potential PET-MAD, first guess at the structure, which DFT may not use (60 atoms): 33 s on 4 vCPUs (AMD EPYC).", "r²SCAN+rVV10 single point, 2 runs (60 atoms, 24 k-points, spin-polarised): 15 to 17 s each on 16 vCPUs (AMD EPYC).", "r²SCAN+rVV10 relaxation, 3 runs (60 atoms): from 26 s (90 k-points, 2 steps) to 38 s (24 k-points, 14 steps) on 16 vCPUs (AMD EPYC), summing to 91 s.", "r²SCAN+rVV10 single point with band energies, 2 runs (60 atoms, 24 k-points): 19 s (bands at 17 k-points) and 34 s (bands at 56 k-points) on 16 vCPUs (AMD EPYC).", "Together these used 49 vCPU-minutes."]}}